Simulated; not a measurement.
{"fragment": "Ru(MeCp)2", "formula": "RuC12H14", "covered_by": "CO*, 12 in the cell, or 7.5 a nm²", "abbreviations": {"MeCp": "methylcyclopentadienyl, C6H7"}, "face": "Ru(0001)", "about": "Part of a network of reactions for the thermal atomic layer deposition of Ru on itself. The slab was cut from the crystal at rev-vdW-DF2's lattice (a = 2.711, c = 4.276 Å), and is 6.4 Å thick, with its lowest 50% of atoms held. In rev-vdW-DF2's tests of this slab with Cl, CO and an adatom, a finer k-mesh than the energies' moved an energy of adsorption by up to 0.01 eV (0.5%), a wider cell (where the site was the same) by 0.01 eV (0.6%), and more held layers by 0.07 eV (3.3%), where the percentages are of those energies' mean size.", "method": "Plane-wave PAW DFT in our DFT code. rev-vdW-DF2 made the structures and vibrations, from starts that learned potentials proposed, and r²SCAN+rVV10, optB88-vdW and RPBE are single points on those structures. optB88-vdW is close kin to rev-vdW-DF2, so their agreement shows little. RPBE has no dispersion, so it binds large fragments too weakly, to the slab and to each other. A star marks what is adsorbed. Energies are electronic, with no zero-point energy unless they say so. PET-MAD ran with D3 dispersion. The slab is Ru100, with its lowest 50 atoms held, in a cell of 1.59 nm² by 30 Å, with a dipole correction. Its k-mesh is 2×2 shifted for structures and 3×3 shifted for energies, which are extrapolated from a Gaussian smearing of 0.2 eV. Each energy had a search for lower electronic states. rev-vdW-DF2's also tested for a magnet, and the other methods have spin only where it found one. In a bond or a structure the slab's atoms are marked (s) and the layer's (l), and z is from the slab's highest atom under the layer alone. Atoms count as bonded within 1.22 times the sum of their covalent radii plus 0.1 Å, and hollows of different stacking aren't told apart. Wavenumbers are with the slab held still, so by the reduced mass the stretch of a bond to one of its atoms is too low, by up to about half where that atom is much the lighter. The layer is held still too, so the stretch of a heavy atom's bond to one of its light atoms can be several times too low. The layer's copies are spectators, and whatever the equation names is added to them. Every structure has that same count, which stay whole on the slab but are arranged anew, and its energy is taken against the layer alone, as its own search arranged it, which needn't be the lowest way. What is added can squeeze the spectators into the rest of a small cell, which can cost more than on a wide face at this coverage. Only a metal atom that is added, bare or in a complex, may bond to spectators, and not if one of its ligands is their like. Any other bond to one counts as another species, and so as another step. Whether such a layer would form, or last at a process's temperature, isn't tested here.", "the_layer_alone_in_rev-vdW-DF2": {"copies_by_their_bonds": {"C to 1 Ru": 9, "C to 3 Ru": 3}}, "known_errors": ["Against 9 binding energies of H, O and small molecules on Ru, Rh and Ir, derived from measurements, the mean absolute error was 0.33 eV (29% of the mean size) in rev-vdW-DF2, 0.49 (43%) in r²SCAN+rVV10, 0.33 (29%) in optB88-vdW and 0.29 (25%) in RPBE. In rev-vdW-DF2, all of them were too strong. RPBE's error is mostly that of NH₃ and two alkanes, which it binds too weakly or not at all. In rev-vdW-DF2, 7 differences between them of over 0.2 eV (0.61 on average) were 25% off, and 100% had the right sign. So rev-vdW-DF2 missed our pass mark (0.2 eV and 25%, with differences under 50% off and 85% right in sign). Trends between faces are barely tested. No measured case had a halogen, a precursor or a large ligand, or was on Mo or a compound.", "In all 26 whole reactions that were checked against tabulated enthalpies (of metal halides, carbonyls and RuO₄), all four methods put the way from the gaseous precursor to the film too far uphill, by a mean 1.6 to 1.9 eV a molecule (47% to 57% of the mean size). Their spread doesn't show this error, and how it's shared among the steps is unknown.", "That check is of clean faces. Among spectators only two values were checked, water's binding among O on Ru and CO's barrier to burning among O on Rh (with 0.44 of a layer, against the measured 0.5), and the mean absolute error was 0.18 eV (20% of the mean size) in rev-vdW-DF2, 0.33 (37%) in r²SCAN+rVV10, 0.18 (21%) in optB88-vdW and 0.27 (30%) in RPBE. These are too few for a pass.", "A lower arrangement may exist. A fragment that is no step's reactant has seldom had such a start.", "Of 161 random states and tops on covered faces, a search twice as long from another seed found one lower by over 0.1 eV for 29 (18%), by 1.12 eV at most, and only a higher one for 25. It found one for 1 of the 2 that had none.", "In 14 random cases with no spin in the narrower cells, VASP's r²SCAN+rVV10 gave the saddles' heights over their two ends within 0.008 eV of this program's on average (1.0% of their mean size), and 0.04 eV at worst."], "search": "The learned potential PET-MAD relaxed 56 starts, and then 48 changes to the lowest. The starts brought the free molecule down onto the layer or into a hole in it, or took its poses from the clean face, so a lower form may lie behind a barrier. Another learned potential relaxed the lowest again. DFT relaxed 6 of the proposed structures. The given state is from one that was taken from the path of a step.", "reaction": "Ru(MeCp)2(g) → Ru(MeCp)2*", "its_energy_eV": {"covered": {"rev-vdW-DF2": -1.74, "r²SCAN+rVV10": -2.01, "optB88-vdW": -1.55, "RPBE": 1.68, "range": "3.69 eV, 211% of their mean size (0.46 eV without RPBE)", "signs": "differ, but only by RPBE's"}, "clean": {"rev-vdW-DF2": -1.3, "r²SCAN+rVV10": -1.64, "optB88-vdW": -1.27, "RPBE": 0.49}}, "rise_from_the_clean_face_eV": {"rev-vdW-DF2": -0.45, "r²SCAN+rVV10": -0.37, "optB88-vdW": -0.29, "RPBE": 1.19, "range": "1.64 eV, 285% of their mean size (0.16 eV without RPBE)", "signs": "differ, but only by RPBE's"}, "in_rev-vdW-DF2": {"bonded": "H to 1 Ru; C to 1 Ru (×4)", "bonded_on_the_clean_face": "C to 1 Ru (×2); C to 2 Ru; H to 1 Ru", "bonds_to_the_slab_Å": {"H18–Ru(s)": [2.01], "C20–Ru(s)": [2.42], "C22–Ru(s)": [2.41], "C24–Ru(s)": [2.42], "C26–Ru(s)": [2.38]}, "own_bonds_Å": {"Ru1–C6": 2.19, "C2–C6": 1.49, "Ru1–C7": 2.17, "C6–C7": 1.44, "Ru1–C9": 2.17, "C7–C9": 1.43, "Ru1–C11": 2.17, "C9–C11": 1.43, "Ru1–C13": 2.17, "C6–C13": 1.44, "C11–C13": 1.44, "Ru1–C19": 2.19, "C15–C19": 1.49, "Ru1–C20": 2.23, "C19–C20": 1.46, "Ru1–C22": 2.19, "C20–C22": 1.48, "Ru1–C24": 2.19, "C22–C24": 1.47, "Ru1–C26": 2.21, "C19–C26": 1.46, "C24–C26": 1.48}, "bader_charge_e": 0.4, "bader_charges_e": {"Ru1": 0.66, "C2": 0.04, "C6": -0.07, "C7": -0.1, "C9": -0.09, "C11": -0.1, "C13": -0.1, "C15": 0.03, "C19": -0.11, "C20": -0.21, "C22": -0.2, "C24": -0.2, "C26": -0.21}, "work_function_eV": {"the_layer_alone": 6.45, "with_it": 5.08}, "wavenumbers_cm-1": "37 42 47 79 86 92 98 123 145 166 190 209 282 311 316 344 379 408 417 432 447 503 527 578 594 599 615 748 760 792 812 821 829 838 842 871 886 897 907 922 938 961 967 977 994 1017 1019 1032 1044 1154 1176 1219 1221 1246 1257 1268 1328 1333 1359 1375 1377 1379 1402 1419 1438 1444 1458 2531 2942 2970 3004 3037 3044 3099 3112 3127 3128 3130 3138 3141 3148", "to_the_nearest_spectators_Å": ["H27–O(l) 2.29", "H21–O(l) 2.35", "H21–O(l) 2.38"], "structure_Å": "Ru1 0.00 0.00 4.05; C2 2.95 0.04 5.50; H3 3.26 0.98 5.03; H4 3.31 -0.79 4.87; H5 3.45 -0.03 6.48; C6 1.47 -0.02 5.67; C7 0.66 -1.22 5.73; H8 1.02 -2.23 5.61; C9 -0.71 -0.83 5.93; H10 -1.56 -1.51 6.00; C11 -0.76 0.60 5.99; H12 -1.65 1.20 6.14; C13 0.58 1.09 5.84; H14 0.88 2.14 5.81; C15 -2.57 1.38 2.73; H16 -3.20 0.79 3.41; H17 -2.39 2.38 3.14; H18 -3.27 1.53 1.85; C19 -1.30 0.67 2.42; C20 -1.13 -0.77 2.29; H21 -1.88 -1.50 2.57; C22 0.31 -1.05 2.15; H23 0.77 -2.03 2.34; C24 1.02 0.24 2.13; H25 2.09 0.38 2.31; C26 0.01 1.30 2.26; H27 0.22 2.34 2.52; Ru(s) -2.91 1.62 -0.12; Ru(s) -1.53 -0.72 -0.09; Ru(s) 1.15 -0.73 -0.09; Ru(s) -0.20 1.59 -0.09; O(l) -0.41 4.54 2.55; O(l) -1.41 -3.81 2.62; O(l) -4.17 -2.14 2.57"}, "run_times": ["a search for a fragment's layers with the learned potential PET-MAD (162 atoms): 6,387 s on 16 vCPUs (Intel Xeon).", "anneals by molecular dynamics, and relaxations with a learned potential, and not DFT (124 atoms): 108 s on one shared H100.", "relaxations with a learned potential, and not DFT, 2 runs (124 to 151 atoms): 2 to 3 s each on one shared H100.", "rev-vdW-DF2 relaxation of a slab in our DFT code, 10 runs (124 to 151 atoms): 232 to 1,602 s each on 16 vCPUs (AMD EPYC, Intel Xeon).", "rev-vdW-DF2 single point on a slab in our DFT code, with a search for lower electronic states, 2 runs (124 atoms): 280 to 3,045 s each on 16 vCPUs (Intel Xeon).", "a search for a fragment's poses with the learned potential PET-MAD (127 atoms): 1,724 s on 16 vCPUs (Intel Xeon).", "a search for a fragment's poses among spectators with the learned potential PET-MAD (151 atoms): 641 s on 16 vCPUs (Intel Xeon).", "a run of our DFT code that needed more memory, 2 runs (124 to 151 atoms): 309 to 525 s each on 16 vCPUs (AMD EPYC, Intel Xeon).", "rev-vdW-DF2 single point on a slab in our DFT code, with a search for lower electronic states, 2 runs (124 to 151 atoms): 513 to 845 s each on 32 vCPUs (AMD EPYC, Intel Xeon).", "r²SCAN+rVV10 single point on a slab in our DFT code, with a search for lower electronic states, 2 runs (124 to 151 atoms): 465 to 563 s each on 16 vCPUs (AMD EPYC).", "optB88-vdW single point on a slab in our DFT code, with a search for lower electronic states, 2 runs (124 to 151 atoms): 244 to 284 s each on 16 vCPUs (Intel Xeon).", "RPBE single point on a slab in our DFT code, with a search for lower electronic states, 2 runs (124 to 151 atoms): 110 to 190 s each on 16 vCPUs (AMD EPYC).", "rev-vdW-DF2 force constants of an adsorbate by finite differences in our DFT code, 5 runs (151 atoms): 1,395 to 4,069 s each on 16 vCPUs (AMD EPYC, Intel Xeon)."]}